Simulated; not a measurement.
{"material": "amorphous SiO₂/largely crystalline HfO₂ with an oxide layer of 50% Mg and 50% Sc", "family": "dipole layers between amorphous silica and largely crystalline hafnia", "design": {"dopant": "Sc", "codopant": "Mg", "share": 50}, "added_cations_1e14_per_cm2": {"Mg": 3.63, "Sc": 3.63}, "method": "Learned potentials made this structure. NEP89 quenched the two films, and PET-MAD relaxed them, and then, with every mass set to 25 u, melted the middle of the stack at 5000 K, held it at 3200 K for 4.5 ps, cooled it to 1400 K in 9 ps and then to 100 K, and relaxed it. r²SCAN at 500 eV (PAW, Γ point, dipole correction) then relaxed it for up to 12 steps, towards 0.12 eV/Å. Atoms tagged 0 stayed where the potentials put them, and those tagged 2 moved as one body. The undoped stacks' and crystalline oxides' values were calculated beforehand in the DFT code, with the same PAW files. A threshold shift is the vacuum step of a blank, which is the same stack with a layer of HfO₂, less this stack's.", "check_against_measurements": "This method missed its check: for six elements, differences between mean shifts were 0.32 V off, where 0.25 was allowed and predicting no change gives 0.44. That supports a large change's direction, and not its size. The other quantities are unchecked. Measured with Sc alone, in other stacks: −0.05 V for a whole film of its oxide, with fixed charge taken out (Adachi et al., ECS Transactions 11(4), 157, 2007).", "limits": "There is no silicon channel, gate metal or fixed charge, and the layer was put at the interface by hand. The potentials have no explicit long-range electrostatics. PET-MAD's energies favour large dipoles more than r²SCAN's do, so it probably exaggerates differences between layers. The slab's free faces can set its gap. The melt's height is fixed by an assumed volume for each oxide, which the added thickness mostly repeats.", "note": "This is one small glass. Its step scatters from glass to glass by 0.6 to 1.2 V, depending on the layer, so only the mean of many is a prediction. A state's shares are as the DFT code divides it among the atoms, and another division would give other shares.", "zero_of_the_shifts": "The blank only adds HfO₂ to HfO₂, which should shift nothing, yet its vacuum step lies 0.26 ± 0.05 V from that of the stack with no layer, for an unknown cause. So the zero of these shifts is unsure by about that much, and those from the blank were mostly more negative than the measured ones.", "threshold_shift_of_all_cells_V": {"mean": -0.277, "standard_error": 0.072, "cells": 128, "mean_from_the_stack_with_no_layer": -0.012}, "r2SCAN": {"vacuum_step_hafnia_less_silica_eV": -1.52, "slab_gap_eV": 4.265, "highest_filled_state_shares": {"O": 0.93, "Si": 0.05, "Hf": 0.0, "Mg": 0.01, "Sc": 0.0}, "lowest_empty_state_shares": {"O": 0.4, "Si": 0.0, "Hf": 0.58, "Mg": 0.0, "Sc": 0.02}, "threshold_shift_V": -0.302, "largest_force_left_eV_per_angstrom": 0.093, "dopants": {"Mg": {"effective_coordination_number": 4.24, "oxygen_bond_angstrom": 2.017, "share_of_its_oxygens_on_Si": 0.65, "share_of_its_oxygens_on_Hf": 0.53}, "Sc": {"effective_coordination_number": 4.09, "oxygen_bond_angstrom": 2.058, "share_of_its_oxygens_on_Si": 0.65, "share_of_its_oxygens_on_Hf": 0.29}}, "Si_O_Si_bridges": 40, "oxygens_on_one_Si": 16, "O_O_bonds": 0}, "structure_from_the_learned_potentials": {"cell_angstrom": [10.5, 10.5, 28.0], "elements": "O O Si O O O O O O Si Si Si Si O O Si O Si O O O Si Si O O Si O O Si O O O O Si O Si Si O O Si O O O O O O O O Si O O O Si O O O O Si Si Si Si O Si Si O O O O O Si O O Hf O O Hf O Hf Hf O O O Hf Hf O O Hf O Hf O Hf O O O Hf O Hf O O O O O Hf O O O O O O O O O O O O O O O O Hf O O Hf Hf O O O Hf O O Hf Hf O O O Hf O O Hf Hf O Hf Hf Hf Mg O O O Sc Mg O O Sc Mg O O Sc O O Mg Sc O", "tags": "110010010100100011101110111010101001111001101001011001010110000100111010212121212121211122222212111112212222111211112111111211222211222212212122111111111111111111", "positions_angstrom": [[9.47, 2.08, 9.773], [4.529, 9.019, 9.657], [0.344, 5.976, 6.043], [9.718, 9.804, 5.232], [3.881, 3.816, 10.192], [4.152, 6.838, 7.73], [7.251, 0.693, 5.116], [8.853, 8.171, 14.113], [0.529, 8.757, 7.351], [9.899, 1.802, 14.205], [0.458, 9.596, 8.723], [3.5, 6.407, 6.303], [5.447, 5.793, 12.569], [6.832, 5.11, 6.593], [0.654, 3.058, 7.775], [5.507, 4.121, 6.462], [6.764, 10.457, 9.578], [9.437, 9.501, 11.142], [7.811, 5.407, 9.023], [6.113, 8.684, 7.736], [1.533, 1.84, 10.28], [5.024, 2.945, 9.468], [9.915, 7.45, 13.136], [4.323, 5.068, 5.846], [0.052, 0.09, 11.649], [1.537, 0.357, 11.026], [3.905, 5.527, 12.108], [5.189, 3.599, 7.97], [0.418, 2.05, 9.072], [5.562, 2.706, 5.59], [5.612, 7.354, 13.039], [8.28, 10.356, 7.319], [8.85, 2.238, 13.079], [6.818, 10.139, 8.003], [4.544, 0.043, 5.2], [2.475, 1.812, 13.364], [3.076, 4.236, 11.556], [10.023, 2.828, 15.491], [8.114, 10.177, 11.748], [5.759, 1.071, 5.753], [3.595, 9.379, 7.35], [5.352, 10.353, 11.826], [6.557, 3.191, 10.174], [9.48, 6.137, 6.973], [1.5, 4.542, 11.365], [8.721, 3.647, 7.324], [3.735, 7.748, 5.341], [1.654, 9.609, 9.929], [0.486, 8.895, 5.716], [8.682, 4.086, 11.238], [9.573, 9.304, 9.521], [1.92, 6.02, 6.521], [4.563, 8.34, 8.154], [0.836, 2.303, 13.415], [1.916, 9.595, 5.272], [6.444, 5.602, 11.276], [0.292, 7.362, 5.147], [5.228, 10.41, 10.269], [7.422, 4.652, 10.421], [8.717, 0.44, 5.848], [3.476, 9.358, 5.722], [0.119, 4.393, 5.565], [10.071, 3.192, 6.559], [1.42, 6.505, 14.728], [9.642, 1.796, 5.846], [0.574, 0.648, 8.347], [4.65, 1.374, 9.71], [2.487, 0.517, 12.353], [5.77, 4.736, 13.776], [8.234, 5.179, 7.46], [1.508, 2.822, 17.128], [5.866, 0.78, 7.349], [6.645, 5.884, 21.357], [8.481, 5.763, 17.299], [4.896, 6.998, 21.066], [6.719, 6.95, 17.61], [6.644, 4.512, 22.829], [4.811, 4.202, 18.792], [1.398, 3.221, 22.457], [8.436, 8.296, 17.075], [3.147, 4.512, 22.828], [6.652, 0.406, 19.212], [8.397, 8.471, 22.453], [3.166, 1.587, 17.367], [1.399, 9.726, 20.87], [1.445, 0.32, 17.178], [8.29, 4.257, 18.661], [6.58, 3.047, 19.079], [3.145, 5.884, 21.355], [3.146, 9.762, 22.829], [10.146, 0.638, 21.353], [10.146, 4.514, 22.83], [3.146, 2.071, 22.884], [6.646, 7.321, 22.882], [1.416, 9.512, 18.769], [1.398, 4.476, 20.873], [10.263, 6.89, 17.66], [10.145, 5.508, 19.239], [3.266, 3.014, 12.641], [2.801, 1.824, 14.958], [4.916, 5.514, 17.224], [8.394, 4.476, 20.874], [8.397, 3.22, 22.457], [10.104, 8.384, 19.061], [10.146, 2.073, 22.881], [3.145, 7.32, 22.88], [4.896, 1.749, 21.067], [10.146, 7.324, 22.881], [8.284, 0.585, 17.184], [9.817, 0.423, 15.035], [1.01, 7.535, 13.514], [8.395, 9.726, 20.869], [1.477, 5.517, 17.414], [10.156, 0.404, 19.086], [6.682, 8.425, 18.989], [3.153, 0.39, 19.138], [8.396, 7.0, 21.066], [3.158, 3.016, 18.92], [6.639, 5.625, 19.186], [6.53, 1.71, 17.564], [3.233, 8.36, 18.996], [7.398, 3.411, 16.716], [10.257, 1.484, 17.109], [6.646, 0.635, 21.357], [4.923, 0.401, 17.236], [4.938, 8.07, 17.102], [10.146, 9.764, 22.823], [1.397, 8.471, 22.453], [4.896, 9.722, 20.872], [1.398, 1.752, 21.066], [8.431, 9.604, 18.743], [1.328, 4.112, 18.764], [4.897, 4.474, 20.871], [6.647, 2.071, 22.883], [6.647, 9.762, 22.828], [4.897, 8.468, 22.455], [4.839, 2.92, 16.968], [8.396, 1.752, 21.065], [3.146, 0.635, 21.357], [3.126, 6.891, 17.53], [1.396, 7.001, 21.064], [4.909, 9.505, 18.742], [10.145, 5.886, 21.357], [4.897, 3.22, 22.455], [1.441, 3.446, 15.293], [1.434, 8.068, 17.367], [9.91, 3.05, 18.462], [9.71, 7.995, 11.641], [5.27, 7.914, 14.956], [6.613, 9.245, 12.75], [6.454, 9.38, 14.744], [2.882, 6.901, 15.408], [10.413, 4.307, 12.467], [8.356, 9.561, 15.384], [1.397, 4.974, 14.186], [0.027, 6.629, 15.658], [5.903, 4.437, 15.688], [3.221, 5.595, 19.226], [9.436, 5.878, 13.243], [8.599, 6.398, 15.094], [8.206, 1.855, 11.187], [6.652, 6.485, 15.584]]}, "structure_after_r2SCAN": {"cell_angstrom": [10.5, 10.5, 28.0], "elements": "O O Si O O O O O O Si Si Si Si O O Si O Si O O O Si Si O O Si O O Si O O O O Si O Si Si O O Si O O O O O O O O Si O O O Si O O O O Si Si Si Si O Si Si O O O O O Si O O Hf O O Hf O Hf Hf O O O Hf Hf O O Hf O Hf O Hf O O O Hf O Hf O O O O O Hf O O O O O O O O O O O O O O O O Hf O O Hf Hf O O O Hf O O Hf Hf O O O Hf O O Hf Hf O Hf Hf Hf Mg O O O Sc Mg O O Sc Mg O O Sc O O Mg Sc O", "tags": "110010010100100011101110111010101001111001101001011001010110000100111010212121212121211122222212111112212222111211112111111211222211222212212122111111111111111111", "positions_angstrom": [[9.46, 2.053, 9.773], [4.529, 9.031, 9.656], [0.344, 5.976, 6.043], [9.718, 9.804, 5.232], [3.787, 3.815, 10.1], [4.152, 6.838, 7.73], [7.251, 0.693, 5.116], [8.812, 8.126, 13.983], [0.529, 8.757, 7.351], [9.912, 1.753, 14.056], [0.458, 9.596, 8.723], [3.5, 6.407, 6.303], [5.322, 5.819, 12.435], [6.832, 5.11, 6.593], [0.654, 3.058, 7.775], [5.507, 4.121, 6.462], [6.75, 10.5, 9.57], [9.426, 9.478, 11.111], [7.79, 5.413, 9.007], [6.113, 8.684, 7.736], [1.5, 1.793, 10.299], [4.956, 2.942, 9.435], [9.85, 7.388, 12.997], [4.323, 5.068, 5.846], [0.105, -0.05, 11.695], [1.544, 0.297, 11.013], [3.78, 5.564, 11.974], [5.189, 3.599, 7.97], [0.411, 2.041, 9.074], [5.562, 2.706, 5.59], [5.511, 7.374, 12.9], [8.28, 10.356, 7.319], [8.868, 2.21, 12.94], [6.818, 10.139, 8.003], [4.544, 0.043, 5.2], [2.491, 1.798, 13.263], [2.978, 4.242, 11.453], [10.007, 2.804, 15.322], [8.12, 10.192, 11.706], [5.759, 1.071, 5.753], [3.595, 9.379, 7.35], [5.36, 10.437, 11.792], [6.474, 3.187, 10.155], [9.48, 6.137, 6.973], [1.397, 4.492, 11.244], [8.721, 3.647, 7.324], [3.735, 7.748, 5.341], [1.664, 9.573, 9.896], [0.486, 8.895, 5.716], [8.578, 4.056, 11.189], [9.558, 9.345, 9.493], [1.92, 6.02, 6.521], [4.563, 8.34, 8.154], [0.848, 2.245, 13.29], [1.916, 9.595, 5.272], [6.342, 5.624, 11.17], [0.292, 7.362, 5.147], [5.201, 10.445, 10.236], [7.339, 4.65, 10.374], [8.717, 0.44, 5.848], [3.476, 9.358, 5.722], [0.119, 4.393, 5.565], [10.071, 3.192, 6.559], [1.386, 6.479, 14.55], [9.642, 1.796, 5.846], [0.574, 0.648, 8.347], [4.58, 1.373, 9.659], [2.541, 0.475, 12.3], [5.64, 4.746, 13.621], [8.234, 5.179, 7.46], [1.466, 2.797, 16.98], [5.866, 0.78, 7.349], [6.619, 5.872, 21.164], [8.454, 5.764, 17.101], [4.87, 6.985, 20.873], [6.692, 6.951, 17.433], [6.618, 4.499, 22.636], [4.776, 4.192, 18.61], [1.372, 3.208, 22.264], [8.393, 8.293, 16.907], [3.121, 4.499, 22.635], [6.617, 0.402, 19.019], [8.371, 8.458, 22.26], [3.14, 1.583, 17.181], [1.373, 9.714, 20.677], [1.425, 0.301, 16.996], [8.246, 4.245, 18.456], [6.548, 3.03, 18.905], [3.119, 5.872, 21.162], [3.12, 9.749, 22.636], [10.12, 0.625, 21.16], [10.12, 4.502, 22.637], [3.121, 2.058, 22.691], [6.621, 7.308, 22.689], [1.389, 9.502, 18.582], [1.372, 4.463, 20.68], [10.236, 6.883, 17.482], [10.118, 5.502, 19.049], [3.226, 3.028, 12.535], [2.814, 1.827, 14.857], [4.879, 5.516, 17.05], [8.369, 4.463, 20.681], [8.371, 3.208, 22.264], [10.067, 8.383, 18.874], [10.12, 2.06, 22.688], [3.12, 7.308, 22.687], [4.87, 1.737, 20.874], [10.12, 7.311, 22.688], [8.249, 0.588, 17.006], [9.823, 0.388, 14.904], [0.952, 7.486, 13.325], [8.369, 9.713, 20.676], [1.456, 5.489, 17.226], [10.129, 0.399, 18.896], [6.646, 8.416, 18.819], [3.125, 0.378, 18.955], [8.37, 6.988, 20.872], [3.132, 3.012, 18.742], [6.61, 5.617, 18.991], [6.498, 1.705, 17.38], [3.206, 8.349, 18.812], [7.357, 3.436, 16.56], [10.232, 1.46, 16.946], [6.62, 0.622, 21.164], [4.896, 0.4, 17.056], [4.905, 8.074, 16.928], [10.12, 9.751, 22.63], [1.372, 8.458, 22.26], [4.87, 9.71, 20.679], [1.372, 1.74, 20.873], [8.39, 9.597, 18.555], [1.286, 4.103, 18.583], [4.871, 4.461, 20.678], [6.621, 2.058, 22.69], [6.621, 9.749, 22.635], [4.871, 8.456, 22.262], [4.808, 2.928, 16.788], [8.37, 1.739, 20.872], [3.12, 0.622, 21.164], [3.096, 6.878, 17.352], [1.37, 6.988, 20.872], [4.875, 9.499, 18.555], [10.119, 5.874, 21.164], [4.871, 3.207, 22.262], [1.418, 3.45, 15.156], [1.404, 8.047, 17.2], [9.867, 3.05, 18.278], [9.591, 7.923, 11.509], [5.23, 7.948, 14.811], [6.595, 9.248, 12.63], [6.431, 9.397, 14.61], [2.835, 6.891, 15.238], [10.323, 4.227, 12.353], [8.336, 9.541, 15.219], [1.376, 4.946, 14.023], [0.005, 6.611, 15.488], [5.838, 4.444, 15.524], [3.193, 5.589, 19.04], [9.378, 5.82, 13.136], [8.55, 6.355, 14.951], [8.092, 1.835, 11.092], [6.602, 6.48, 15.412]]}, "run_times": ["melt and quench of 2 cells with the learned potential PET-MAD, 64 runs (162 atoms): 2,001 to 4,975 s each on 4 vCPUs (AMD EPYC, Intel Xeon).", "r²SCAN relaxation, 128 runs (162 atoms): 108 to 693 s each on 16 vCPUs (AMD EPYC, Intel Xeon).", "HSE06 single point, 4 runs (162 atoms): 415 to 692 s each on 16 vCPUs (AMD EPYC)."]}